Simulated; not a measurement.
{"material": "YScO₃/Sr₀.₅Pb₀.₅Zr₀.₂₅Hf₀.₇₅O₃ on PrScO₃(001)", "family": "junctions of perovskite oxides", "design": {"substrate": "PrScO3", "face": "001", "first": "YScO3", "second": "Sr0.5Pb0.5Zr0.25Hf0.75O3"}, "junction": "YScO₃/Sr₀.₅Pb₀.₅Zr₀.₂₅Hf₀.₇₅O₃ on PrScO₃(001)", "structure": "perovskite", "substrate": "PrScO₃", "face": "(001)", "method": {"program": "dft", "version": "0.2.0 for most permittivities and relaxations of superlattices", "settings": "PAW at 520 eV. Each layer is relaxed in r²SCAN as a strained bulk crystal. Its band edges are those of a dielectric-dependent hybrid, which is PBE0 with its share of exact exchange set once to the inverse of the layer's electronic permittivity in r²SCAN. r²SCAN adds the shifts from a finer k-mesh and from spin–orbit coupling. The potentials at the atoms of an r²SCAN superlattice line up the two layers, whose middles are held while the interfaces relax, and the barriers are the mean of its two interfaces'."}, "check_against_measurements": {"summary": "The barrier for holes was compared with five measured junctions (Schafranek et al., 2011; Treske et al., 2015; Baniecki et al., 2017; Kim et al., 2019; Hoffmann et al., 2026), which are too few for a verdict. Two of the five are photoemission values that their authors think 0.3 and 0.4 eV too small, and two more junctions were left out since laboratories disagree. Its mean error was 0.58 eV in a value, more than the measured values' mean size of 0.34 eV, and 0.43 eV in a change between two junctions, which beats predicting no change (0.73 eV) only through one of the five. Two barriers calculated as 1.1 eV were measured as 0.16 and 0.30 eV, and one calculated as −0.54 eV as 0.15 eV. HSE06, which hadn't been chosen beforehand, did better on the same five, with 0.37 eV in a value and 0.16 eV in a change. The barrier for electrons did worse than predicting no change, with a mean error of 1.2 eV on six junctions, whose values were derived from valence offsets and gaps, or from tunnelling fits that their authors call underestimates (Kim et al., 2017 and 2019; Cho et al., 2021). Alloys and the gaps are unchecked.", "properties": {"barrier for holes": {"bar": "missed, with too few cases, an error in a change of 0.43 eV, against a bar of 0.35 and 0.73 for predicting no change, and an error in a value of 0.58 eV, against a bar of 0.17", "least_change_taken_as_resolved": "0.75 eV"}}, "failed": {"barrier for electrons": "an error in a change of 0.83 eV, against a bar of 0.13 and 0.27 for predicting no change"}}, "warnings": "An alloy is one small ordered cell, the interfaces are undoped, and the atoms don't vibrate. Whether a layer could be grown, or would relax its strain, separate or take another structure, is untested. Each bulk layer keeps a centre of inversion, so a ferroelectric is calculated unpolarised. The superlattice's free planes can polarise. In five junctions with a titanate, barring their moves in the plane changed the r²SCAN line-up by up to 0.05 eV. Relaxed in the DFT code's r²SCAN, eleven alloys' lattice constants lay from 0.1% below to 0.8% above the interpolated ones, so an alloy's strains can be out by that much. Two B cations in equal amounts are in rock-salt order, whose gap may be far from a random alloy's. The layers share an AO plane at one interface and a BO₂ plane at the other, and the barriers are the mean of the two. Those planes leave no charge even where the cations' valences differ, so any electron gas is left out.", "definitions": "The barrier for electrons is the second layer's conduction edge less the first's, and that for holes is the first's valence edge less the second's. Of the four methods, the last is the result, and the only one that the check against measurements speaks of. The substrate only sets the lattice in the plane. Strain is positive under tension, against a lattice that in an alloy is interpolated linearly between calculated ones.", "barriers_from_the_first_layer_into_the_second_eV": {"r²SCAN": {"electrons": -0.638, "holes": -0.345}, "HSE06": {"electrons": -0.859, "holes": -0.601}, "dielectric-dependent hybrid": {"electrons": -0.934, "holes": -0.719}, "that hybrid with spin–orbit coupling": {"electrons": -1.403, "holes": -0.724}}, "calculated_alignment": "straddling (type I)", "layers": [{"material": "YScO₃", "is_an_ordered_model_of_an_alloy": false, "strains_along_the_cell_vectors_in_the_plane_percent": [2.4, 2.4], "principal_strains_in_the_plane_percent": [2.4, 2.4], "strain_along_the_growth_percent": -1.88, "mean_bonds_A": {"Sc–O": 2.12}, "mean_B_O_B_angles_degrees": {"in the plane": 142.1, "across the plane": 135.0}, "electronic_permittivity_r2scan": 4.37, "share_of_exact_exchange": 0.229, "orbitals_of_the_edges_r2scan": {"valence": {"O 2p": 0.99, "Y 4d": 0.006}, "conduction": {"O 2p": 0.056, "Sc 3d": 0.796, "Y 4d": 0.148}}, "gap_eV": {"r²SCAN": 4.585, "HSE06": 5.814, "dielectric-dependent hybrid": 6.356, "that hybrid with spin–orbit coupling": 6.354}, "structure_before_relaxing_A": {"symbols": ["O", "O", "O", "O", "O", "O", "O", "O", "O", "O", "O", "O", "Sc", "Sc", "Sc", "Sc", "Y", "Y", "Y", "Y"], "cell": [[5.708, 0.0, 0.0], [0.0, 5.708, 0.0], [0.0, 0.0, 7.771437]], "positions": [[1.2843, 1.5697, -0.194282], [4.1383, 1.2843, 0.194282], [1.5697, 4.4237, -0.194282], [4.4237, 4.1383, 0.194282], [0.285406, 0.0, 1.942859], [2.568594, 2.854, 1.942859], [1.2843, 1.5697, 4.08], [4.1383, 1.2843, 3.691437], [1.5697, 4.4237, 4.08], [4.4237, 4.1383, 3.691437], [-0.285406, 0.0, 5.828578], [3.139406, 2.854, 5.828578], [0.0, 0.0, 0.0], [2.854, 2.854, 0.0], [0.0, 0.0, 3.885718], [2.854, 2.854, 3.885718], [2.854, 0.0, 1.942859], [0.0, 2.854, 1.942859], [2.854, 0.0, 5.828578], [0.0, 2.854, 5.828578]]}, "structure_after_relaxing_A": {"symbols": ["O", "O", "O", "O", "O", "O", "O", "O", "O", "O", "O", "O", "Sc", "Sc", "Sc", "Sc", "Y", "Y", "Y", "Y"], "cell": [[5.708, 0.0, 0.0], [0.0, 5.708, 0.0], [0.0, 0.0, 7.734576]], "positions": [[1.079833, 1.783538, 7.251832], [3.933833, 1.070462, 0.482744], [1.774167, 4.637538, 7.251832], [4.628167, 3.924462, 0.482744], [0.726664, 0.3373, 1.933644], [2.127336, 3.1913, 1.933644], [1.079833, 1.783538, 4.350032], [3.933833, 1.070462, 3.384544], [1.774167, 4.637538, 4.350032], [4.628167, 3.924462, 3.384544], [4.981336, -0.3373, 5.800932], [3.580664, 2.5167, 5.800932], [0.0, 0.0, -0.0], [2.854, 2.854, -0.0], [0.0, 0.0, 3.867288], [2.854, 2.854, 3.867288], [2.895671, -0.312914, 1.933644], [-0.041671, 2.541086, 1.933644], [2.812329, 0.312914, 5.800932], [0.041671, 3.166914, 5.800932]]}}, {"material": "Sr₀.₅Pb₀.₅Zr₀.₂₅Hf₀.₇₅O₃", "is_an_ordered_model_of_an_alloy": true, "strains_along_the_cell_vectors_in_the_plane_percent": [-1.67, -1.67], "principal_strains_in_the_plane_percent": [-1.67, -1.67], "strain_along_the_growth_percent": 1.39, "mean_bonds_A": {"Zr–O": 2.091, "Hf–O": 2.076}, "mean_B_O_B_angles_degrees": {"in the plane": 155.4, "across the plane": 161.2}, "electronic_permittivity_r2scan": 4.92, "share_of_exact_exchange": 0.203, "orbitals_of_the_edges_r2scan": {"valence": {"O 2p": 0.752, "Pb 6s": 0.24}, "conduction": {"O 2s": 0.008, "O 2p": 0.021, "Zr 4d": 0.324, "Hf 5d": 0.586, "Pb 6p": 0.058}}, "gap_eV": {"r²SCAN": 3.603, "HSE06": 4.354, "dielectric-dependent hybrid": 4.703, "that hybrid with spin–orbit coupling": 4.228}, "structure_before_relaxing_A": {"symbols": ["O", "O", "O", "O", "O", "O", "O", "O", "O", "O", "O", "O", "Zr", "Hf", "Hf", "Hf", "Sr", "Pb", "Sr", "Pb"], "cell": [[5.708, 0.0, 0.0], [0.0, 5.708, 0.0], [0.0, 0.0, 8.292418]], "positions": [[1.2843, 1.5697, -0.207323], [4.1383, 1.2843, 0.207323], [1.5697, 4.4237, -0.207323], [4.4237, 4.1383, 0.207323], [0.285382, 0.0, 2.073105], [2.568618, 2.854, 2.073105], [1.2843, 1.5697, 4.353533], [4.1383, 1.2843, 3.938886], [1.5697, 4.4237, 4.353533], [4.4237, 4.1383, 3.938886], [-0.285382, 0.0, 6.219314], [3.139382, 2.854, 6.219314], [0.0, 0.0, 0.0], [2.854, 2.854, 0.0], [0.0, 0.0, 4.146209], [2.854, 2.854, 4.146209], [2.854, 0.0, 2.073105], [0.0, 2.854, 2.073105], [2.854, 0.0, 6.219314], [0.0, 2.854, 6.219314]]}, "structure_after_relaxing_A": {"symbols": ["O", "O", "O", "O", "O", "O", "O", "O", "O", "O", "O", "O", "Zr", "Hf", "Hf", "Hf", "Sr", "Pb", "Sr", "Pb"], "cell": [[5.708, 0.0, 0.0], [0.0, 5.708, 0.0], [-0.000167, -0.002847, 8.322714]], "positions": [[1.192541, 1.670586, 8.01658], [3.991782, 1.150015, 0.200818], [1.716051, 4.555137, 8.121896], [4.515292, 4.034566, 0.306133], [0.334929, 0.088322, 2.090413], [2.514238, 2.878139, 2.080884], [1.211417, 1.642966, 4.46602], [4.019303, 1.166906, 3.958744], [1.68853, 4.538247, 4.36397], [4.496416, 4.062187, 3.856694], [5.372904, -0.091169, 6.2323], [3.193595, 2.827014, 6.24183], [-0.0, -0.0, -0.0], [2.854, 2.854, -0.0], [-8.3e-05, -0.001424, 4.161357], [2.853917, 2.852576, 4.161357], [2.880875, -0.13564, 2.087363], [0.005795, 2.755461, 2.086972], [2.826958, 0.132792, 6.235351], [-0.005962, 2.949691, 6.235742]]}}], "superlattice": {"thicknesses_A": {"Sr₀.₅Pb₀.₅Zr₀.₂₅Hf₀.₇₅O₃": 22.9, "YScO₃": 25.1}, "atoms_held": [1, 3, 6, 8, 11, 14, 17, 20, 23, 26, 29, 31, 34, 36, 39, 42, 45, 48, 51, 53, 56, 59, 63, 66, 70, 73, 76, 79, 82, 85, 89, 92, 95, 98, 102, 105, 108, 111, 115, 118], "structure_before_relaxing_A": {"symbols": ["O", "O", "O", "O", "O", "O", "O", "O", "O", "O", "O", "O", "O", "O", "O", "O", "O", "O", "O", "O", "O", "O", "O", "O", "O", "O", "O", "O", "O", "O", "O", "O", "O", "Zr", "Zr", "Zr", "Hf", "Hf", "Hf", "Hf", "Hf", "Hf", "Hf", "Hf", "Sr", "Sr", "Sr", "Pb", "Pb", "Pb", "Sr", "Sr", "Pb", "Pb", "Pb", "O", "O", "O", "O", "O", "O", "O", "O", "O", "O", "O", "O", "O", "O", "O", "O", "O", "O", "O", "O", "O", "O", "O", "O", "O", "O", "O", "O", "O", "O", "O", "O", "O", "O", "O", "O", "O", "O", "O", "Sc", "Sc", "Sc", "Sc", "Sc", "Sc", "Sc", "Sc", "Sc", "Sc", "Sc", "Sc", "Sc", "Y", "Y", "Y", "Y", "Y", "Y", "Y", "Y", "Y", "Y", "Y", "Y", "Y"], "cell": [[5.708, 0.0, 0.0], [0.0, 5.708, 0.0], [-0.000459, -0.007829, 48.024835]], "positions": [[1.192249, 1.665604, 47.718702], [1.192541, 1.670586, 8.01658], [1.192374, 1.667739, 16.339294], [3.991615, 1.147168, 8.523532], [3.991448, 1.144321, 16.846246], [1.715759, 4.550155, 47.824018], [1.716051, 4.555137, 8.121896], [1.715884, 4.55229, 16.44461], [4.515125, 4.031719, 8.628847], [4.514958, 4.028872, 16.951561], [0.334929, 0.088322, 2.090413], [0.334762, 0.085475, 10.413127], [0.334595, 0.082628, 18.735841], [2.514238, 2.878139, 2.080884], [2.514071, 2.875292, 10.403598], [2.513904, 2.872445, 18.726312], [1.211417, 1.642966, 4.46602], [1.21125, 1.640119, 12.788734], [1.211083, 1.637272, 21.111448], [4.019303, 1.166906, 3.958744], [4.019136, 1.164059, 12.281458], [4.018969, 1.161212, 20.604172], [1.68853, 4.538247, 4.36397], [1.688363, 4.5354, 12.686684], [1.688196, 4.532553, 21.009398], [4.496416, 4.062187, 3.856694], [4.496249, 4.05934, 12.179408], [4.496082, 4.056493, 20.502122], [5.372904, 5.616831, 6.2323], [5.372737, 5.613984, 14.555014], [3.193595, 2.827014, 6.24183], [3.193428, 2.824167, 14.564544], [3.193261, 2.82132, 22.887258], [-0.0, 0.0, 0.0], [5.707833, 5.705153, 8.322714], [5.707666, 5.702306, 16.645428], [2.853833, 2.851153, 8.322714], [2.853666, 2.848306, 16.645428], [5.707917, 5.706576, 4.161357], [5.70775, 5.703729, 12.484071], [5.707583, 5.700882, 20.806785], [2.853917, 2.852576, 4.161357], [2.85375, 2.849729, 12.484071], [2.853583, 2.846882, 20.806785], [2.880875, 5.57236, 2.087363], [2.880708, 5.569513, 10.410077], [2.880541, 5.566666, 18.732791], [0.005795, 2.755461, 2.086972], [0.005628, 2.752614, 10.409686], [0.005461, 2.749767, 18.7324], [2.826958, 0.132792, 6.235351], [2.826791, 0.129945, 14.558065], [5.702038, 2.949691, 6.235742], [5.701871, 2.946844, 14.558456], [5.701704, 2.943997, 22.88117], [1.079374, 1.775709, 24.338364], [1.079374, 1.775709, 32.072939], [1.079374, 1.775709, 39.807515], [3.933374, 1.062633, 25.303852], [3.933374, 1.062633, 33.038427], [3.933374, 1.062633, 40.773004], [3.933833, 1.070462, 0.482744], [1.773708, 4.629709, 24.338364], [1.773708, 4.629709, 32.072939], [1.773708, 4.629709, 39.807515], [4.627708, 3.916633, 25.303852], [4.627708, 3.916633, 33.038427], [4.627708, 3.916633, 40.773004], [4.628167, 3.924462, 0.482744], [0.726205, 0.329471, 26.754751], [0.726205, 0.329471, 34.489328], [0.726205, 0.329471, 42.223904], [2.126877, 3.183471, 26.754751], [2.126877, 3.183471, 34.489328], [2.126877, 3.183471, 42.223904], [1.079374, 1.775709, 29.17114], [1.079374, 1.775709, 36.905716], [1.079374, 1.775709, 44.640292], [3.933374, 1.062633, 28.205652], [3.933374, 1.062633, 35.940228], [3.933374, 1.062633, 43.674803], [1.773708, 4.629709, 29.17114], [1.773708, 4.629709, 36.905716], [1.773708, 4.629709, 44.640292], [4.627708, 3.916633, 28.205652], [4.627708, 3.916633, 35.940228], [4.627708, 3.916633, 43.674803], [4.980877, 5.362871, 22.887464], [4.980877, 5.362871, 30.62204], [4.980877, 5.362871, 38.356616], [4.980877, 5.362871, 46.091191], [3.580205, 2.508871, 30.62204], [3.580205, 2.508871, 38.356616], [3.580205, 2.508871, 46.091191], [5.707541, 5.700171, 24.821108], [5.707541, 5.700171, 32.555684], [5.707541, 5.700171, 40.29026], [2.853541, 2.846171, 24.821108], [2.853541, 2.846171, 32.555684], [2.853541, 2.846171, 40.29026], [2.854, 2.854, 0.0], [5.707541, 5.700171, 28.688396], [5.707541, 5.700171, 36.422972], [5.707541, 5.700171, 44.157548], [2.853541, 2.846171, 28.688396], [2.853541, 2.846171, 36.422972], [2.853541, 2.846171, 44.157548], [2.895212, 5.387257, 26.754751], [2.895212, 5.387257, 34.489328], [2.895212, 5.387257, 42.223904], [5.66587, 2.533257, 26.754751], [5.66587, 2.533257, 34.489328], [5.66587, 2.533257, 42.223904], [2.81187, 0.305085, 22.887464], [2.81187, 0.305085, 30.62204], [2.81187, 0.305085, 38.356616], [2.81187, 0.305085, 46.091191], [0.041212, 3.159085, 30.62204], [0.041212, 3.159085, 38.356616], [0.041212, 3.159085, 46.091191]]}, "structure_after_relaxing_A": {"symbols": ["O", "O", "O", "O", "O", "O", "O", "O", "O", "O", "O", "O", "O", "O", "O", "O", "O", "O", "O", "O", "O", "O", "O", "O", "O", "O", "O", "O", "O", "O", "O", "O", "O", "Zr", "Zr", "Zr", "Hf", "Hf", "Hf", "Hf", "Hf", "Hf", "Hf", "Hf", "Sr", "Sr", "Sr", "Pb", "Pb", "Pb", "Sr", "Sr", "Pb", "Pb", "Pb", "O", "O", "O", "O", "O", "O", "O", "O", "O", "O", "O", "O", "O", "O", "O", "O", "O", "O", "O", "O", "O", "O", "O", "O", "O", "O", "O", "O", "O", "O", "O", "O", "O", "O", "O", "O", "O", "O", "O", "Sc", "Sc", "Sc", "Sc", "Sc", "Sc", "Sc", "Sc", "Sc", "Sc", "Sc", "Sc", "Sc", "Y", "Y", "Y", "Y", "Y", "Y", "Y", "Y", "Y", "Y", "Y", "Y", "Y"], "cell": [[5.708, 0.0, 0.0], [0.0, 5.708, 0.0], [-0.000459, -0.007829, 48.024835]], "positions": [[1.147536, 1.648177, 47.503272], [1.192541, 1.670586, 8.01658], [1.215485, 1.652999, 16.330671], [3.991615, 1.147168, 8.523532], [4.022522, 1.177532, 16.876753], [1.672655, 4.527208, 47.537753], [1.716051, 4.555137, 8.121896], [1.712074, 4.548653, 16.409945], [4.515125, 4.031719, 8.628847], [4.501558, 4.050139, 16.957127], [0.348312, -0.063065, 2.085565], [0.334762, 0.085475, 10.413127], [0.397397, 0.033321, 18.742006], [2.499273, 2.952097, 2.092669], [2.514071, 2.875292, 10.403598], [2.472094, 2.932797, 18.730008], [1.241098, 1.598498, 4.475202], [1.21125, 1.640119, 12.788734], [1.314788, 1.575289, 21.192803], [4.024439, 1.159797, 3.961335], [4.019136, 1.164059, 12.281458], [4.089138, 1.222411, 20.459048], [1.665784, 4.510034, 4.415214], [1.688363, 4.5354, 12.686684], [1.785147, 4.614906, 21.218864], [4.490305, 4.061325, 3.873104], [4.496249, 4.05934, 12.179408], [4.519543, 4.079384, 20.399544], [5.361309, 5.60312, 6.237824], [5.372737, 5.613984, 14.555014], [3.203561, 2.823545, 6.248192], [3.193428, 2.824167, 14.564544], [3.338929, 2.579497, 22.790236], [-0.054446, 0.039868, 0.034547], [5.707833, 5.705153, 8.322714], [5.721976, 5.702986, 16.65519], [2.853833, 2.851153, 8.322714], [2.844168, 2.857109, 16.646195], [5.704314, 5.710958, 4.182248], [5.70775, 5.703729, 12.484071], [5.699203, 5.710998, 20.819901], [2.845367, 2.842489, 4.153767], [2.85375, 2.849729, 12.484071], [2.891914, 2.89075, 20.800152], [2.857337, 5.545752, 2.160456], [2.880708, 5.569513, 10.410077], [2.897512, 5.580933, 18.716115], [0.003876, 2.868547, 2.102433], [0.005628, 2.752614, 10.409686], [-0.039361, 2.752164, 18.695162], [2.823766, 0.132081, 6.245507], [2.826791, 0.129945, 14.558065], [5.697029, 2.960683, 6.238271], [5.701871, 2.946844, 14.558456], [5.771661, 2.949681, 22.910615], [1.259381, 1.626102, 24.369355], [1.079374, 1.775709, 32.072939], [1.077839, 1.779675, 39.806385], [4.055481, 1.127689, 25.278588], [3.933374, 1.062633, 33.038427], [3.935365, 1.0673, 40.765373], [3.86188, 0.981596, 0.253895], [1.919731, 4.691535, 24.402184], [1.773708, 4.629709, 32.072939], [1.77062, 4.63076, 39.802732], [4.635274, 3.954111, 25.346236], [4.627708, 3.916633, 33.038427], [4.620051, 3.926702, 40.77998], [4.678068, 3.874549, 0.251608], [0.73873, 0.301673, 26.754027], [0.726205, 0.329471, 34.489328], [0.737944, 0.335844, 42.214386], [2.125893, 3.180949, 26.745292], [2.126877, 3.183471, 34.489328], [2.123246, 3.191529, 42.219382], [1.076386, 1.765835, 29.156635], [1.079374, 1.775709, 36.905716], [1.086433, 1.771654, 44.640755], [3.951056, 1.066038, 28.166772], [3.933374, 1.062633, 35.940228], [3.949739, 1.073447, 43.654013], [1.76354, 4.609326, 29.192572], [1.773708, 4.629709, 36.905716], [1.77174, 4.629548, 44.646929], [4.636882, 3.896702, 28.225729], [4.627708, 3.916633, 35.940228], [4.637699, 3.920813, 43.681539], [5.041703, 5.670411, 22.7894], [4.977192, 5.361808, 30.621273], [4.980877, 5.362871, 38.356616], [5.002245, 5.389827, 46.072511], [3.57566, 2.498416, 30.61747], [3.580205, 2.508871, 38.356616], [3.563533, 2.524464, 46.070074], [5.761927, 5.642603, 24.811635], [5.707541, 5.700171, 32.555684], [5.709606, 5.704191, 40.284916], [2.881332, 2.859651, 24.832427], [2.853541, 2.846171, 32.555684], [2.850234, 2.84919, 40.288598], [2.896212, 2.853253, 0.014917], [5.714348, 5.678125, 28.684356], [5.707541, 5.700171, 36.422972], [5.722217, 5.704919, 44.134185], [2.849313, 2.849748, 28.681999], [2.853541, 2.846171, 36.422972], [2.853596, 2.848473, 44.153464], [2.917963, 5.404832, 26.68576], [2.895212, 5.387257, 34.489328], [2.906856, 5.390555, 42.216856], [5.650231, 2.493238, 26.78682], [5.66587, 2.533257, 34.489328], [5.662096, 2.537463, 42.2211], [2.801418, 0.334961, 22.87618], [2.808899, 0.299403, 30.623275], [2.81187, 0.305085, 38.356616], [2.794963, 0.31734, 46.115958], [0.038741, 3.154036, 30.613382], [0.041212, 3.159085, 38.356616], [0.042993, 3.168757, 46.086134]]}}, "run_times": ["r²SCAN relaxation of a strained layer in the DFT code, 4 runs (20 atoms): 41 to 154 s each on 16 vCPUs (Intel Xeon).", "r²SCAN bands and permittivity of a strained layer in the DFT code, 2 runs (20 atoms): 94 to 197 s each on 16 vCPUs (Intel Xeon).", "r²SCAN, HSE06, dielectric-dependent hybrid and spin–orbit levels of a strained layer in the DFT code, 2 runs (20 atoms): 192 to 425 s each on 16 vCPUs (Intel Xeon).", "r²SCAN relaxation of the superlattice (120 atoms): 481 s on 16 vCPUs (Intel Xeon)."]}